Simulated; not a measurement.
{"formula": "BaZrO3", "space_group": "Pm-3m", "property": "the gap in a hybrid whose share of exact exchange follows the crystal's screening", "method": {"name": "a dielectric-dependent hybrid, starting from the crystal as relaxed in r²SCAN", "program": "dft", "run_in": "DD-r²SCANH with spin–orbit coupling", "in_general": "DD-r²SCANH is r²SCAN with a share 1/ε∞ of exact exchange at every range. Elements beyond Ni bring spin–orbit coupling, except beside some lanthanides. Zero-point motion, narrowing wide gaps by up to 1 eV, is omitted. Allowing for both, over 39 solids (Riemelmoser et al., 2026, Nat. Commun. 17, 8323) its mean error was 0.1 eV for gaps under 4.5 eV and 0.4 above. HSE06 rivals it only below 2 eV. The DFT code gives the permittivity and the levels, and our own scripts find the band edges among them.", "caveats": ["This hybrid has no fitted number, but its authors chose r²SCAN as its base by agreement with measured band gaps, and this crystal may have been among those compared."]}, "notes": ["The DFT code calculated the crystal as relaxed in r²SCAN, with no atom moved, in the dielectric-dependent hybrid DD-r²SCANH, which here is r²SCAN with 22.3% exact exchange at every range.", "That share is the inverse of the electronic permittivity, which by perturbation theory in r²SCAN is 4.48."], "structure": {"cell": {"a": 4.205}, "sites": [["Ba", "1a", 0, 0, 0], ["Zr", "1b", 0.5, 0.5, 0.5], ["O", "3c", 0, 0.5, 0.5]], "relaxed_in": "r²SCAN", "starting_structure": "a measured one from the Crystallography Open Database"}, "values": {"band_gap_by_DD-r²SCANH_in_eV": 5.57, "excess_of_the_least_direct_gap_over_the_band_gap_by_DD-r²SCANH_in_eV": 0.23, "electronic_permittivity_by_r²SCAN": 4.48}, "notes_on_the_results": {"notes": ["Band gap in DD-r²SCANH, with spin–orbit coupling: 5.57 eV, indirect, from R to Γ. The least direct gap is 5.80 eV, at Γ. Without the coupling the band gap is 5.60 eV."]}, "run_times": {"this_calculation": ["r²SCAN DFPT permittivity and Born charges with their ground state (5 atoms, 128 k-points, 128-point k-mesh for the field's response in a reduced basis): 31 s on 4 vCPUs (Intel Xeon).", "r²SCAN-based global hybrid single point with band energies (5 atoms, 5×5×5 k-mesh, bands at 3 k-points): 11 s on 16 vCPUs (AMD EPYC).", "r²SCAN+SOC single point with band energies (5 atoms, 5×5×5 k-mesh, with a search for the band edges over many further k-points): 7 s on 16 vCPUs (Intel Xeon).", "r²SCAN-based global hybrid+SOC single point with band energies (5 atoms, 5×5×5 k-mesh, bands at 1 k-point): 35 s on 16 vCPUs (Intel Xeon).", "Together these used 16 vCPU-minutes."]}}